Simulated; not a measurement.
{"formula": "ZrNiZnAl", "space_group": "F-43m", "property": "Bader charges", "method": {"name": "r²SCAN, with Bader's analysis of the density", "program": "our DFT code", "known_error": "In our tests on over 100 crystals, our DFT code's and VASP's mean charges of an element differed by 0.01 e in the median, and by about 0.3 e at most, in perchlorates, where our DFT code's match a calculation with all the electrons."}, "notes": ["A Bader charge is not an oxidation state: in a salt it's usually smaller, and in an alloy it also counts how the atoms share the space.", "Our own script averages the atoms' charges, and gives any maximum of the density on a bond between two like atoms of a non-metal or metalloid to those atoms.", "Electrons between the atoms, as in an electride, count as an atom's unless the density has a maximum there."], "values": {"mean_charges_e": {"Zr": 1.39, "Ni": -1.38, "Zn": -0.89, "Al": 0.89}, "mean_basin_volumes_Å3": {"Zr": 13.9, "Ni": 17.9, "Zn": 17.0, "Al": 11.3}}, "structure": {"cell": {"a": 6.216}, "sites": [["Zr", "4a", 0, 0, 0], ["Ni", "4c", 0.25, 0.25, 0.25], ["Zn", "4d", 0.75, 0.75, 0.75], ["Al", "4b", 0.5, 0.5, 0.5]], "relaxed_in": "r²SCAN", "starting_structure": "a calculated one from the Alexandria database"}, "ground_state": {"method": "r²SCAN", "program": "our DFT code", "energy_above_hull_meV_per_atom": 95, "magnetic_order": "none"}, "run_times": {"this_property": ["Our DFT code, r²SCAN single point with Bader charges (4 atoms, 15×15×15 k-mesh): 20 s on 4 vCPUs (Intel Xeon)."]}}